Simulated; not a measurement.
{"formula": "Y3AsS6", "space_group": "Cmc2_1", "property": "band gap", "method": {"name": "HSE06, without phonons or spin–orbit coupling, but for the values that name the coupling", "program": "dft", "known_error": "In our tests on 150 semiconductors to which it gave 1 to 4 eV, HSE06 missed the measured gap by 0.3 eV on average, and was up to about 1 eV too narrow in ionic ones."}, "notes": ["HSE06's band edges were sought on its k-mesh, at points where the ground state's bands lie at or near their edges, and where its own levels pointed to a narrower gap. So a place that symmetry doesn't fix is usually taken from those bands, and is only rough.", "Coordinates of k are in the reciprocal axes of the conventional cell."], "structure": {"cell": {"a": 10.547, "b": 13.107, "c": 6.911}, "sites": [["Y", "4a", 0, 0.0994, 0], ["Y", "8b", 0.1865, 0.3973, 0.0733], ["As", "4a", 0, 0.3207, 0.638], ["S", "4a", 0, 0.276, 0.2107], ["S", "4a", 0, 0.4753, 0.8196], ["S", "8b", 0.1628, 0.2396, 0.7875], ["S", "8b", 0.1643, 0.0242, 0.2846]], "relaxed_in": "r²SCAN", "starting_structure": "a calculated one from the Alexandria database"}, "values": {"band_gap_eV": 2.47, "gap_type": "indirect", "valence_top_at": "near k = (0, 0, 0.3)", "conduction_bottom_at": "near k = (0, 1, 0.17)", "least_direct_gap_eV": 2.53, "least_direct_gap_at": "near k = (0, 0, 0.3)", "band_gap_with_spin_orbit_eV": 2.45}, "ground_state": {"method": "r²SCAN", "program": "dft", "energy_above_hull_meV_per_atom": 62, "band_gap_eV": 1.95, "magnetic_order": "none"}, "notes_on_the_results": {"notes": ["The gap with spin–orbit coupling is HSE06's, less the 0.02 eV that the coupling takes from the gap in r²SCAN on this structure."]}, "run_times": {"this_property": ["HSE06 single point with band energies (20 atoms, 36 k-points, bands at 9 k-points): 39 s on 32 vCPUs (AMD EPYC).", "r²SCAN+SOC single point with band energies (20 atoms, 24 k-points, with a search for the band edges over many further k-points): 88 s on 16 vCPUs (AMD EPYC).", "Together these used 44 vCPU-minutes.", "Of these, the runs added for a study of the band edges with spin–orbit coupling (methods run: r²SCAN+SOC) used 23 vCPU-minutes.", "A calculation may also rest on runs that weren't added for it."]}}